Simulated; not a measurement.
{"material": "amorphous Ge₄₁Se₅₉", "family": "selector and phase-change alloys", "design": {"base": "Se", "second": "Ge", "second_percent": 41, "third": null, "third_percent": 0, "fourth": null, "fourth_percent": 0}, "nominal_atomic_percent": {"Ge": 41.0, "Se": 59.0}, "method": "One cell of this glass, which learned potentials quenched from the melt and DFT then relaxed. One cell's values scatter about the glass's. The melts were cooled under a load, which was chosen to bring six trial glasses near their measured densities. So fast a quench leaves more disorder than a real glass has, and the composition may really crystallise or unmix. VASP then calculated the cells in r²SCAN+rVV10 at one k-point, without spin. A cell counts as relaxed if no force is over 0.15 eV/Å. A learned potential proposes how the ions follow a strain or a field, and directions in which it slides are pinned. That can leave one cell's modulus a fifth too high. The moduli are Voigt's averages, an upper bound. Neighbours are counted within 0.4 Å of the sum of their covalent radii but not across four-membered rings, and their means are over the atoms. The mean bond length averages each kind of bond's median. The formation energy is from the elements' crystals and molecules, whose runs had their own cutoff and k-meshes, with no correction. The electrons' responses are plain r²SCAN's. The spectrum is of independent electrons on a finer mesh, with the empty bands raised by HSE06's shift. Tauc's line is fitted where α is 100,000 to 400,000 per cm. The index is at 1550 nm, from that spectrum alone. The index leaves out the defects' absorption, below the Tauc gap or under 0.25 eV in r²SCAN. A nearly gapless cell's index can be a fifth from the others'.", "check_against_measurements": {"summary": "Against measurements on chalcogenide films and glasses, this method's mean error, and its root-mean-square error in a change, were: density 3% low and 4% (32 cases, and 1 with no value); Young's modulus 14% low and 20% (32 cases); index 7% high and 11% (18 cases); dielectric constant κ 4% high and 24% (8 cases, and 2 with no value); Tauc gap 22% low and 29% (27 cases). Over amorphous materials of all sorts, they were 1% high and 2% for 50 bond lengths, and 1% high and 13% for 53 coordination numbers. Between like materials the Tauc gap did no better than predicting no change. There were too few cases to judge dielectric constant κ. No formation energy or thermal conductivity was compared.", "properties": {"density": {"bar": "met", "least_change_taken_as_resolved": "10%"}, "Young's modulus": {"bar": "missed, with an error in a change of 20%, against a bar of 13% and 44% for predicting no change", "least_change_taken_as_resolved": "22%"}, "refractive index": {"bar": "missed, with an error in a change of 11%, against a bar of 3.5% and 22% for predicting no change", "least_change_taken_as_resolved": "13%"}, "mean bond length": {"bar": "missed, with an error in a change of 2.7% among films, against a bar of 2% and 22% for predicting no change", "least_change_taken_as_resolved": "4%"}, "mean coordination number": {"bar": "missed, with an error in a change of 13% (15% among films), against a bar of 10% and 69% for predicting no change", "least_change_taken_as_resolved": "17%"}}, "failed": {"Tauc gap, between like materials": "an error in a change of 29%, against a bar of 9% and 24% for predicting no change"}}, "atoms_in_the_cell": {"Ge": 41, "Se": 59}, "density_g_per_cm3": 4.433, "youngs_modulus_gpa": 18.234, "mean_coordination": 2.8, "mean_bond_length_angstrom": 2.434, "formation_energy_ev_per_atom": -0.167, "bulk_modulus_gpa": 12.783, "shear_modulus_gpa": 7.223, "failures": [], "structure_from_the_learned_potential": {"cubic_cell_side_angstrom": 14.114, "positions_angstrom": {"Ge": [[8.25, 6.739, 10.593], [9.777, 10.164, 11.327], [9.783, 12.985, 0.502], [5.349, 8.783, 6.49], [10.498, 5.28, 0.996], [0.853, 3.691, 13.28], [5.059, 5.113, 12.083], [9.298, 12.656, 4.429], [6.52, 9.717, 9.128], [11.772, 12.185, 8.148], [0.481, 13.621, 9.851], [0.519, 10.573, 2.845], [5.263, 2.898, 4.512], [2.586, 7.904, 9.838], [8.105, 1.9, 5.197], [13.626, 7.54, 0.163], [11.35, 4.283, 5.891], [4.205, 4.958, 1.289], [3.542, 11.883, 1.123], [3.878, 2.314, 10.43], [7.524, 7.164, 0.343], [7.334, 1.915, 11.632], [0.666, 10.684, 13.935], [2.267, 10.198, 5.878], [4.142, 10.278, 12.407], [11.461, 0.026, 10.923], [3.246, 12.051, 9.03], [8.789, 9.945, 3.162], [3.733, 1.328, 13.906], [9.905, 5.708, 8.173], [8.526, 6.063, 3.839], [0.448, 10.533, 7.569], [1.918, 6.309, 5.982], [1.158, 5.79, 9.282], [9.143, 13.282, 10.453], [2.678, 2.867, 6.835], [11.798, 0.989, 5.108], [13.721, 3.715, 5.188], [10.319, 1.971, 13.537], [12.123, 8.429, 2.087], [12.195, 5.123, 11.602]], "Se": [[7.579, 6.098, 8.394], [1.912, 5.241, 0.8], [8.602, 13.964, 6.288], [6.624, 3.241, 6.465], [6.775, 1.557, 3.28], [13.609, 1.915, 3.71], [13.132, 9.523, 12.82], [9.826, 2.656, 11.356], [12.366, 9.814, 7.699], [7.456, 0.483, 9.575], [8.171, 4.959, 1.49], [7.717, 5.384, 12.414], [11.126, 6.73, 13.355], [7.672, 12.049, 2.753], [8.459, 0.989, 0.427], [0.263, 7.185, 7.314], [12.64, 12.037, 10.536], [5.482, 10.541, 0.155], [1.676, 9.104, 1.324], [3.179, 1.797, 4.779], [7.459, 8.877, 11.29], [4.287, 11.104, 6.829], [9.322, 11.318, 9.099], [13.896, 12.255, 1.358], [2.466, 3.957, 11.336], [11.688, 3.259, 0.893], [13.055, 9.396, 4.105], [4.805, 7.827, 8.755], [4.752, 14.062, 1.344], [0.374, 12.916, 7.38], [10.295, 9.796, 1.349], [3.227, 8.129, 12.152], [11.086, 6.371, 3.058], [3.39, 1.222, 8.394], [5.274, 3.266, 14.047], [10.77, 6.609, 6.182], [5.834, 3.607, 10.129], [9.65, 10.48, 5.312], [3.657, 5.025, 7.092], [1.44, 1.493, 0.097], [1.603, 10.189, 9.679], [5.012, 5.065, 3.558], [13.859, 6.782, 11.032], [10.7, 3.485, 8.045], [8.526, 12.086, 12.451], [3.224, 8.131, 4.966], [11.864, 0.124, 13.307], [10.622, 6.865, 10.134], [0.386, 3.022, 7.323], [12.935, 1.396, 9.742], [10.074, 2.993, 4.269], [2.051, 11.773, 4.153], [7.269, 8.165, 3.274], [5.073, 7.029, 0.598], [11.183, 13.527, 3.33], [4.394, 0.449, 11.789], [1.013, 5.265, 4.072], [2.366, 11.949, 12.775], [5.227, 11.352, 10.499]]}}, "structure_relaxed_by_dft": {"cubic_cell_side_angstrom": 14.196, "positions_angstrom": {"Ge": [[8.184, 6.833, 10.71], [9.685, 10.254, 11.528], [9.889, 13.153, 0.566], [5.537, 8.67, 6.588], [10.579, 5.398, 0.969], [0.886, 3.678, 13.429], [4.943, 5.125, 12.129], [9.453, 12.75, 4.511], [6.489, 9.746, 9.242], [11.727, 12.184, 8.244], [0.335, 13.642, 9.614], [0.709, 10.611, 2.984], [5.352, 2.848, 4.565], [2.452, 8.121, 9.825], [8.225, 1.916, 5.273], [13.718, 7.622, 0.105], [11.443, 4.308, 5.951], [4.27, 4.984, 1.301], [3.557, 12.019, 1.095], [3.869, 2.288, 10.499], [7.577, 7.22, 0.286], [7.323, 1.937, 11.73], [0.643, 10.779, 14.066], [2.495, 9.926, 6.07], [4.015, 10.394, 12.418], [11.5, 14.16, 10.994], [3.296, 11.988, 8.743], [8.949, 10.052, 3.163], [3.824, 1.349, 13.998], [9.852, 5.767, 8.215], [8.587, 6.175, 3.818], [14.165, 10.366, 7.062], [2.135, 6.317, 5.953], [1.182, 5.913, 9.321], [9.134, 13.382, 10.593], [2.718, 2.847, 6.898], [11.949, 1.005, 5.206], [13.842, 3.74, 5.242], [10.38, 2.058, 13.6], [12.286, 8.522, 2.094], [12.127, 5.235, 11.608]], "Se": [[7.526, 6.216, 8.483], [2.008, 5.321, 0.757], [8.777, 14.072, 6.378], [6.705, 3.245, 6.523], [6.868, 1.447, 3.389], [13.719, 1.931, 3.762], [13.196, 9.635, 12.907], [9.787, 2.724, 11.44], [12.062, 9.772, 8.06], [7.504, 0.556, 9.663], [8.261, 5.022, 1.476], [7.665, 5.418, 12.496], [11.16, 6.881, 13.413], [7.843, 12.18, 2.786], [8.586, 1.108, 0.549], [0.392, 7.198, 7.235], [12.69, 12.097, 10.671], [5.438, 10.638, 0.037], [1.706, 9.16, 1.288], [3.246, 1.786, 4.833], [7.356, 8.909, 11.515], [4.725, 11.055, 6.806], [9.157, 11.37, 9.328], [14.02, 12.279, 1.515], [2.391, 3.901, 11.353], [11.814, 3.409, 0.781], [13.278, 9.374, 4.165], [4.722, 7.84, 8.875], [4.89, 14.15, 1.318], [14.091, 12.939, 7.209], [10.478, 9.946, 1.359], [3.065, 8.277, 12.183], [11.192, 6.468, 3.036], [3.374, 1.184, 8.465], [5.33, 3.303, 14.098], [10.861, 6.625, 6.265], [5.845, 3.602, 10.234], [9.796, 10.544, 5.335], [3.733, 4.959, 7.203], [1.562, 1.534, 0.244], [1.521, 10.311, 9.343], [5.19, 4.995, 3.54], [13.877, 6.831, 11.08], [10.687, 3.555, 8.109], [8.527, 12.255, 12.656], [3.637, 7.883, 4.898], [11.928, 0.223, 13.379], [10.55, 6.952, 10.181], [0.403, 3.024, 7.367], [12.873, 1.387, 9.763], [10.138, 3.055, 4.293], [2.359, 11.619, 4.268], [7.377, 8.307, 3.187], [5.121, 7.065, 0.634], [11.359, 13.622, 3.437], [4.379, 0.43, 11.861], [1.108, 5.218, 4.107], [2.287, 12.095, 12.854], [5.108, 11.423, 10.51]]}}, "run_times": ["melt and quench on a learned NEP in LAMMPS, and an anneal on PET-MAD-S 1.6, 6 runs (100 atoms): 1,104 to 1,152 s each on 4 vCPUs (AMD EPYC).", "r²SCAN+rVV10 relaxation in VASP, 6 runs (100 atoms): 402 to 2,076 s each on 16 vCPUs (AMD EPYC, Intel Xeon).", "r²SCAN response to a field in VASP, 4 runs (100 atoms): 1,313 to 1,705 s each on 16 vCPUs (AMD EPYC).", "r²SCAN+rVV10 force constants in VASP, 4 runs (100 atoms): 468 to 787 s each on 16 vCPUs (AMD EPYC).", "r²SCAN+rVV10 elastic constants in VASP, 6 runs (100 atoms): 638 to 1,880 s each on 16 vCPUs (AMD EPYC, Intel Xeon).", "HSE06 levels in VASP, 4 runs (100 atoms): 142 to 211 s each on 16 vCPUs (AMD EPYC).", "r²SCAN optical spectrum in VASP, 4 runs (100 atoms): 346 to 645 s each on 16 vCPUs (AMD EPYC, Intel Xeon)."]}